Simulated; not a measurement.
{"formula": "LaScCu2", "space_group": "P4/mmm", "property": "Bader charges", "method": {"name": "r²SCAN, with Bader's analysis of the density", "program": "our DFT code", "known_error": "In our tests on over 100 crystals, our DFT code's and VASP's mean charges of an element differed by 0.01 e in the median, and by about 0.3 e at most, in perchlorates, where our DFT code's match a calculation with all the electrons."}, "notes": ["A Bader charge is not an oxidation state: in a salt it's usually smaller, and in an alloy it also counts how the atoms share the space.", "Our own script averages the atoms' charges, and gives any maximum of the density on a bond between two like atoms of a non-metal or metalloid to those atoms.", "Electrons between the atoms, as in an electride, count as an atom's unless the density has a maximum there."], "values": {"mean_charges_e": {"La": 1.06, "Sc": 1.5, "Cu": -1.28}, "mean_basin_volumes_Å3": {"La": 23.9, "Sc": 11.7, "Cu": 22.5}}, "structure": {"cell": {"a": 3.37, "c": 7.096}, "sites": [["La", "1a", 0, 0, 0], ["Sc", "1b", 0, 0, 0.5], ["Cu", "2h", 0.5, 0.5, 0.3044]], "relaxed_in": "r²SCAN", "starting_structure": "a calculated one from the Alexandria database"}, "ground_state": {"method": "r²SCAN", "program": "our DFT code", "energy_above_hull_meV_per_atom": 42, "magnetic_order": "none"}, "run_times": {"this_property": ["Our DFT code, r²SCAN single point with Bader charges (4 atoms, 2,700 k-points): 27 s on 4 vCPUs (AMD EPYC)."]}}